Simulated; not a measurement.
{"formula": "CrAgAl2", "space_group": "P4/mmm", "property": "orbital make-up of the electronic states", "method": {"name": "r²SCAN, with Löwdin's projections of the states", "program": "our DFT code", "known_error": "In our tests on 61 crystals, our DFT code and VASP agreed within 0.05 eV on a centre and 1 point on a share nine times in ten, but another choice of orbitals often changes a share by 10 to 60% of itself, and typically moves a centre by 0.1 eV, or by 0.3 for an early metal's d and 0.7 for a metal's p."}, "notes": ["Our DFT code projects the states on free atoms' orbitals, made orthogonal by Löwdin's method, and our own script averages over energy, so counts and shares are approximate.", "A shell's centre is the mean energy of the middle 80% of its filled states, over all its element's atoms, and its marks are the means around their 10% and 90% points. Its count includes its share of the bonds, so a formally empty shell has one too.", "Energies are from the Fermi level, and states are counted down to −12 eV, or −17 for Cr 3d and Al 3p. A shell may have gaps between its marks, so its centre is a mean and needn't be a level. Weight in a distant band can pull a mark far out, and the centre too.", "Densities of states are of both spins, and are converged to about 5%, except beside narrow peaks and in dips. Those at the Fermi level are averaged over about 0.1 eV, so beside a steep edge they take in its tail.", "The rest of the states lies in shells that aren't named, such as most elements' outer s, or in no orbital, as between the atoms. Most metals' empty p shells aren't projected on, so their neighbours' counts and shares take in part of that weight.", "The remaining notes are on the crystal's structure and ground state.", "r²SCAN puts the magnetic metals Cr, Fe and Co too low in energy beside many of their compounds, so one that has been made can seem unstable, most of all where that element is among its competing phases.", "r²SCAN can give a metal moments that are too large, or that the real one lacks, and can choose the wrong order."], "values": {"filled_shells": {"Cr 3d": {"electrons_per_atom": 5.3, "centre_eV": -1.82, "lower_mark_eV": -4.2, "upper_mark_eV": -0.6}, "Ag 4d": {"electrons_per_atom": 9.7, "centre_eV": -5.9, "lower_mark_eV": -7.1, "upper_mark_eV": -4.5}, "Al 3p": {"electrons_per_atom": 2.3, "centre_eV": -3.82, "lower_mark_eV": -7.7, "upper_mark_eV": -1.0}}, "states_at_the_fermi_level_per_eV_per_atom": 0.24, "mean_states_per_eV_per_atom_in_ranges_from_the_fermi_level": {"−1.5 to 0 eV": 0.62, "−0.3 to 0 eV": 0.29, "0 to 0.3 eV": 0.23, "0 to 1.5 eV": 0.36}, "shares_at_the_fermi_level_percent": {"Cr 3d": 47, "Al 3p": 31, "Ag 4d": 4, "the rest": 19}, "states_at_the_fermi_level_per_eV_per_atom_of_its_element": {"Cr 3d": 0.45, "Ag 4d": 0.037, "Al 3p": 0.15}}, "structure": {"cell": {"a": 2.929, "c": 7.034}, "sites": [["Cr", "1a", 0, 0, 0], ["Ag", "1b", 0, 0, 0.5], ["Al", "2h", 0.5, 0.5, 0.2256]], "relaxed_in": "r²SCAN", "starting_structure": "a calculated one from the Alexandria database"}, "ground_state": {"method": "r²SCAN", "program": "our DFT code", "energy_above_hull_meV_per_atom": 84, "magnetic_order": "antiferromagnetic"}, "notes_on_the_results": {"notes": ["Within 1.5 eV of the Fermi level the density of states, per eV and atom and averaged over about 0.1 eV, is highest (0.94) at −0.80 eV. It stays above half of that from −2.43 to −0.63 eV, which reaches beyond those 1.5 eV. Within 1.5 eV of the Fermi level it is lowest (0.23) at +0.10 eV."]}, "run_times": {"this_property": ["Our DFT code, r²SCAN single point with density of states (8 atoms, 432 k-points, 2,420-point k-mesh for the density of states, spin-polarised): 12 s on 16 vCPUs (AMD EPYC)."]}}